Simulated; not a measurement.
{"formula": "TlTbS2", "space_group": "R-3m", "property": "surface energy and band edges", "of": {"face": "(0 0 0 1)", "termination": "half a plane of Tl, with S at 2.23 Å beneath it as cut"}, "method": {"name": "r²SCAN+rVV10 on a slab, with HSE06 for the band edges that are marked so", "program": "our DFT code", "known_error": "In our tests on ten faces, ionisation energies were on average 0.4 eV off in HSE06 and 0.8 in r²SCAN, and up to 1.1 and 1.7 too low (MgO), and seven faces' affinities 0.3 and 0.4 eV off on average, and up to 0.9 and 1.2; the surface energy is untested."}, "notes": ["The cut leaves half of one plane on each side, and a face that ends in a whole plane can have very different values.", "The cut breaks 21.6 Tl–S (3.21 Å) bonds per nm², for the two new faces together.", "The band edges leave out the 4f levels of Tb, which may really lie in the gap and set the ionisation energy or the affinity.", "The slab is bare and stoichiometric. A learned potential (PET-OMat) chose its cut and starting positions, from which r²SCAN+rVV10 relaxed it, with its middle held. A reconstruction may have been missed.", "The remaining notes are on the crystal's structure and ground state.", "Tb is calculated as trivalent, with its 4f electrons held in the core, so their moment and levels are left out. Its PAW file is pslibrary's, regenerated with an added f projector that was set by agreement with VASP.", "The gap in r²SCAN+rVV10 is typically 20 to 30% too narrow, by our tests.", "With spin–orbit coupling a gap in r²SCAN+rVV10 is usually too narrow, so it needn't be nearer the real one than the gap without.", "The ground state's values with spin–orbit coupling are our DFT code's without it, plus the changes that VASP finds in r²SCAN, since our DFT code can't add it with our PAW files that hold 4f electrons in the core."], "caution": "The crystal's structure or ground state is in some doubt; see the notes after the results.", "structure": {"cell": {"a": 4.006, "c": 22.365}, "sites": [["Tl", "3a", 0, 0, 0], ["Tb", "3b", 0, 0, 0.5], ["S", "6c", 0, 0, 0.2337]], "relaxed_in": "r²SCAN+rVV10", "starting_structure": "a calculated one from the Materials Project", "slab": {"atoms": 24, "thickness_A": 22.4, "surface_cell": {"a": 4.01, "b": 6.94, "gamma": 90.0}}}, "values": {"surface_energy_J_per_m2": 0.33, "ionisation_energy_eV": 4.06, "electron_affinity_eV": 2.27, "ionisation_energy_hse06_eV": 4.16, "electron_affinity_hse06_eV": 2.04, "gap_at_face_eV": 1.78, "tensile_surface_stress_averaged_over_directions_N_per_m": 0.2, "outer_atoms_move_out_from_slab_middle_A": {"Tl": -0.38}}, "ground_state": {"method": "r²SCAN+rVV10", "program": "our DFT code", "energy_above_hull_meV_per_atom": 0, "magnetic_order_without_4f_moments": "none"}, "notes_on_the_results": {"notes": ["The values leave out spin–orbit coupling, which takes the crystal's gap from 1.78 to 1.67 eV, and can move both band edges.", "The remaining notes are on the crystal's structure and ground state.", "The ground state's band edges weren't searched for again with spin–orbit coupling, so its gap with that may be too wide."]}, "run_times": {"this_property": ["The learned potential PET-OMat, first guess at the structure, which DFT may not use (4 atoms): 8 s on 4 vCPUs (Intel Xeon).", "The learned potential PET-OMat, screening and relaxations of candidate slabs, 3 runs (at most 128 atoms): from 32 s (1 face) to 3.0 min (13 faces) on 16 vCPUs (AMD EPYC), summing to 4.4 min.", "Our DFT code, r²SCAN+rVV10 relaxation in a fixed cell, 6 runs (cell with vacuum): from 19 s (16 atoms, 12 k-points, 5 steps) to 41 s (40 atoms, 8 k-points, 6 steps) on 16 vCPUs (Intel Xeon), summing to 2.6 min.", "Our DFT code, r²SCAN+rVV10 single point, 8 runs: from 5 s (4 atoms, 135 k-points) to 33 s (28 atoms, 3 k-points, cell with vacuum) on 4 vCPUs (Intel Xeon), summing to 2.1 min.", "Our DFT code, r²SCAN+rVV10 single point, 4 runs (cell with vacuum): from 10 s (28 atoms, 10 k-points) to 34 s (40 atoms, 10 k-points) on 16 vCPUs, summing to 72 s.", "Our DFT code, r²SCAN+rVV10 single point with band energies, 3 runs (cell with vacuum): from 22 s (24 atoms, 15 k-points, bands at 26 k-points) to 38 s (28 atoms, 15 k-points, bands at 26 k-points) on 16 vCPUs, summing to 96 s.", "Our DFT code, r²SCAN+rVV10 single point with band energies, 2 runs (4 atoms, bands at 1 k-point): 5 s (100 k-points) and 5 s (75 k-points) on 4 vCPUs (Intel Xeon).", "Our DFT code, HSE06 single point with band energies, 2 runs (4 atoms, 100 k-points): 18 s (bands at 1 k-point) and 29 s (bands at 4 k-points) on 16 vCPUs (AMD EPYC).", "Our DFT code, HSE06 single point, 3 runs (cell with vacuum): from 82 s (16 atoms, 6 k-points) to 7.1 min (28 atoms, 3 k-points) on 16 vCPUs (Intel Xeon), summing to 11 min.", "Together these used 5.9 vCPU-hours.", "These runs were for 3 cuts of its faces together."]}}